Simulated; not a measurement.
{"formula": "Ba2CrMoO6", "space_group": "I4/mmm", "property": "effective masses", "method": {"name": "r²SCAN+U without spin–orbit coupling or phonons, as the bare bands' conductivity masses, averaged over each edge's carriers at 300 K", "program": "The DFT code and BoltzTraP2 26.3.1"}, "notes": ["A carrier's mass is the harmonic mean over directions.", "The distance to the next band is the least at one k-point, among the states within 0.1 eV of the edge.", "The moments are held in their order, which a real crystal may have lost at 300 K. Another order, even of nearly the same energy, can halve or double a heavy mass.", "Values are capped at 50 mₑ. A heavier mass is only rough, and the interpolation's noise can make it far too light.", "These masses can depend strongly on the U, and with the same U two codes differed by a quarter in one of our tests. Real carriers in such a crystal may hop as small polarons, which are left out.", "The remaining notes are on the crystal's structure and ground state.", "The gap in r²SCAN+U may be too narrow, but a U on Mo or W can also open a gap in a crystal that is really a metal.", "r²SCAN+U can choose the wrong magnetic order, or give one to a crystal that really has none."], "caution": "Some of these results are doubtful; see the notes after them.", "structure": {"cell": {"a": 5.722, "c": 7.873}, "sites": [["Ba", "4d", 0, 0.5, 0.25], ["Cr", "2a", 0, 0, 0], ["Mo", "2b", 0, 0, 0.5], ["O", "4e", 0, 0, 0.2566], ["O", "8h", 0.2494, 0.2494, 0]], "relaxed_in": "r²SCAN+U (U = 1 eV on Cr and 2.7 eV on Mo)", "starting_structure": "a calculated one from the Materials Project"}, "values": {"electron_mass_mₑ": 3.1, "electron_masses_by_direction_mₑ": {"in the ab plane": 2.5, "along c": 6.8}, "electron_density_of_states_mass_mₑ": 6.1, "effective_density_of_conduction_states_at_300_K_per_cm3": 3.8e+20, "distance_to_the_next_conduction_band_of_its_spin_eV": 0.0, "hole_mass_mₑ": 1.9, "hole_masses_by_direction_mₑ": {"in the ab plane": 1.3, "along c": "over 50"}, "hole_density_of_states_mass_mₑ": 3.1, "effective_density_of_valence_states_at_300_K_per_cm3": 1.3e+20, "distance_to_the_next_valence_band_of_its_spin_eV": 0.99}, "ground_state": {"method": "r²SCAN+U", "program": "dft", "energy_above_hull_meV_per_atom": 14, "magnetic_order": "antiferromagnetic"}, "notes_on_the_results": {"notes": ["Two bands of one spin meet at the conduction bottom.", "Holes: 1.27 mₑ in the ab plane and 170 along c, with a harmonic mean of 1.90. Their density-of-states mass, with all bands and valleys, is 3.06 mₑ. At the edge's own wavevector, the next band of its spin lies 1.04 eV lower. Among the states within 0.1 eV of the edge, that vertical distance falls to about 0.99 eV.", "The magnetic cell is twice as large as the crystal's primitive cell. That folds the bands, so the next band can be the same one, brought from another wavevector."], "on_the_method": {"known_error": "We have no test on magnets or on bands as narrow as its electrons', whose masses depend strongly on the functional and the U, and whose real carriers often hop as small polarons."}}, "run_times": {"this_property": ["r²SCAN+U single point with band energies, 6 runs (20 atoms, 150 k-points, spin-polarised): from 7 s (bands at 1 k-point) to 51 s (bands at 320 k-points) on 16 vCPUs (AMD EPYC), summing to 3.1 min.", "BoltzTraP2, band interpolation and Boltzmann transport (20 atoms, 8 bands, 354 irreducible k-points): 6 s on 4 vCPUs (AMD EPYC).", "Together these used 50 vCPU-minutes."]}}